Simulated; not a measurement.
{"formula": "MnCu2Zn8", "space_group": "P-1", "property": "plasma frequency and Fermi velocity", "method": {"name": "r²SCAN", "program": "The DFT code and BoltzTraP2 26.3.1", "known_error": "In our tests on 28 metals, its plasma frequencies missed the measured ones by 13% in the median and were mostly too high, most of all in the magnets Fe and FeSn, at 1.7 and 2.6 times the measured."}, "notes": ["BoltzTraP2 interpolated the bands from 8582 irreducible k-points. The sums over the Fermi surface are at 300 K, without spin–orbit coupling. The plasma frequency is Drude's, unscreened. All electrons are taken to have one mean free path λ, which isn't calculated. Correlations that make electrons heavier are left out.", "These are the figures of the magnetic order that is given, and can change much with that order.", "The remaining notes are on the crystal's structure and ground state.", "r²SCAN can give a metal moments that are too large, or that the real one lacks, and can choose the wrong order."], "caution": "The crystal's structure or ground state is in some doubt; see the notes after the results.", "values": {"plasma_frequency_eV": 4.5, "rms_fermi_velocity_1e5_m_per_s": 5.98, "resistivity_times_mean_free_path_1e-16_ohm_m2": 15.9, "lowest_plasma_frequency_eV": 4.12, "highest_plasma_frequency_eV": 4.95, "resistivity_times_mean_free_path_along_best_axis_1e-16_ohm_m2": 14.2, "resistivity_times_mean_free_path_along_worst_axis_1e-16_ohm_m2": 18.0}, "structure": {"cell": {"a": 4.55, "b": 4.671, "c": 7.068, "alpha": 96.09, "beta": 91.59, "gamma": 98.18}, "sites": [["Mn", "1a", 0, 0, 0], ["Cu", "2i", 0.3725, 0.1744, 0.7257], ["Zn", "2i", 0.0845, 0.5505, 0.1841], ["Zn", "2i", 0.1762, 0.0886, 0.3647], ["Zn", "2i", 0.2803, 0.6381, 0.5484], ["Zn", "2i", 0.4565, 0.7241, 0.9104]], "relaxed_in": "r²SCAN", "starting_structure": "a calculated one from the Alexandria database"}, "ground_state": {"method": "r²SCAN", "program": "dft", "energy_above_hull_meV_per_atom": 61, "magnetic_order": "antiferromagnetic"}, "notes_on_the_results": {"notes": ["The plasma frequency is 4.95 eV at 17° from [11−1], 4.39 at 19° from [1−11] and 4.12 at 27° from [011], with a root mean square of 4.50. On their own k-mesh, these sums have 0.29 states per eV and atom at the Fermi level.", "The resistivity times λ is 14.2 × 10⁻¹⁶ Ω m² at 23° from [11−1], 16.1 at 15° from [1−11] and 18.0 at 25° from [011], with a harmonic mean of 15.9.", "The remaining notes are on the crystal's structure and ground state.", "A non-collinear magnetic order, of which none was calculated, is likely to be lower."]}, "run_times": {"this_property": ["r²SCAN single point with band energies, 35 runs (22 atoms, 297 k-points, spin-polarised): from 85 s (bands at 136 k-points) to 4.1 min (bands at 452 k-points) on 16 vCPUs (AMD EPYC), summing to 89 min.", "BoltzTraP2, band interpolation and Boltzmann transport, 4 runs (22 atoms, 18 bands): from 7 s (136 irreducible k-points) to 45 s (2,926 irreducible k-points) on 4 vCPUs (Intel Xeon), summing to 75 s.", "BoltzTraP2, band interpolation and Boltzmann transport (22 atoms, 18 bands, 8,582 irreducible k-points): 4.5 min on 32 vCPUs (AMD EPYC).", "Together these used 26 vCPU-hours."]}}